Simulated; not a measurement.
{"formula": "Ba4H4ICl3", "space_group": "P4mm", "property": "spin–orbit splittings at the band edges", "method": {"name": "r²SCAN with spin–orbit coupling", "program": "dft", "known_error": "In our tests on 11 semiconductors with no atom heavier than tellurium, r²SCAN's split-off energies were typically 5% under the measured ones (in Carrier and Wei, arXiv:cond-mat/0403409), while its gaps are usually too narrow, and its spin splittings have had only one test against measurement (Sakano et al., arXiv:1205.3005)."}, "notes": ["The bands, and so the gap, were made self-consistent with spin–orbit coupling, with no atom moved.", "The remaining notes are on the crystal's structure and ground state.", "The gap in r²SCAN+rVV10 is typically 20 to 30% too narrow, by our tests."], "structure": {"cell": {"a": 4.435, "c": 15.034}, "sites": [["Ba", "1a", 0, 0, 0], ["Ba", "1a", 0, 0, 0.4687], ["Ba", "1b", 0.5, 0.5, 0.1928], ["Ba", "1b", 0.5, 0.5, 0.663], ["H", "2c", 0.5, 0, 0.0994], ["H", "2c", 0.5, 0, 0.5696], ["I", "1a", 0, 0, 0.764], ["Cl", "1a", 0, 0, 0.261], ["Cl", "1b", 0.5, 0.5, 0.4091], ["Cl", "1b", 0.5, 0.5, 0.9372]], "relaxed_in": "r²SCAN+rVV10", "starting_structure": "a calculated one, made by putting other elements into a structure from the Materials Project or the Crystallography Open Database and relaxing it with the learned potential PET-OMat"}, "values": {"r²SCAN_gap_without_the_coupling_eV": 3.5, "r²SCAN_gap_with_the_coupling_eV": 3.47, "valence_top_at": "Γ", "conduction_bottom_at": "Γ", "valence_spin_splitting_meV": 0, "valence_spin_splitting_coefficient_α_eV_Å": "under 0.05", "conduction_spin_splitting_meV": 0, "conduction_spin_splitting_coefficient_α_eV_Å": "under 0.05"}, "ground_state": {"method": "r²SCAN+rVV10", "program": "dft", "energy_above_hull_meV_per_atom": 19, "magnetic_order": "none"}, "notes_on_the_results": {"notes": ["Without the coupling, neither edge is a threefold level that lies clear of the other bands, so no split-off energy is given.", "Spins at the valence edge: the band's two branches lie within 1 meV of each other. Near Γ they have no splitting that is linear in k, or one with a coefficient under 0.05 eV Å. The fit gives about 0.034, which is too small to be resolved here.", "Spins at the conduction edge: the band's two branches lie within 1 meV of each other. Near Γ they have no splitting that is linear in k, or one with a coefficient under 0.05 eV Å."]}, "run_times": {"this_property": ["r²SCAN single point, 2 runs (12 atoms): 5 s (32 k-points) and 17 s (144 k-points) on 4 vCPUs.", "r²SCAN single point with band energies, 2 runs (12 atoms, 32 k-points): 6 s (bands at 3 k-points) and 11 s (bands at 42 k-points) on 4 vCPUs (AMD EPYC).", "r²SCAN+SOC single point with band energies (12 atoms, 32 k-points, with a search for the band edges over many further k-points): 36 s on 16 vCPUs (Intel Xeon).", "Together these used 12 vCPU-minutes."]}}